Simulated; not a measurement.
{"formula": "Ba4HfS6", "space_group": "R-3c", "property": "spin–orbit splittings at the band edges", "method": {"name": "r²SCAN with spin–orbit coupling", "program": "dft", "known_error": "In our tests on 11 semiconductors with no atom heavier than tellurium, r²SCAN's split-off energies were typically 5% under the measured ones (in Carrier and Wei, arXiv:cond-mat/0403409), while its gaps are usually too narrow, and its spin splittings have had only one test against measurement (Sakano et al., arXiv:1205.3005)."}, "notes": ["The bands, and so the gap, were made self-consistent with spin–orbit coupling, with no atom moved.", "The crystal has an inversion, which with time reversal keeps every level twofold, so no band's spins are split.", "Coordinates of k are in the reciprocal axes of the conventional cell.", "The remaining notes are on the crystal's structure and ground state.", "The gap in r²SCAN+rVV10 is typically 20 to 30% too narrow, by our tests."], "caution": "Some of these results are doubtful; see the notes after them.", "structure": {"cell": {"a": 11.99, "c": 14.952}, "sites": [["Ba", "6a", 0, 0, 0.25], ["Ba", "18e", 0.3721, 0, 0.25], ["Hf", "6b", 0, 0, 0], ["S", "36f", 0.0264, 0.1868, 0.4003]], "relaxed_in": "r²SCAN+rVV10", "starting_structure": "a guess, made by putting other elements into another crystal's structure, and relaxing or resizing it with learned potentials"}, "values": {"r²SCAN_gap_without_the_coupling_eV": 2.45, "r²SCAN_gap_with_the_coupling_eV": 2.38, "valence_top_at": "Γ", "conduction_bottom_at": "zone-boundary point k = (0, 0.5, 1)", "valence_spin_splitting_meV": 0, "valence_spin_splitting_coefficient_α_eV_Å": 0, "conduction_spin_splitting_meV": 0, "conduction_spin_splitting_coefficient_α_eV_Å": 0}, "ground_state": {"method": "r²SCAN+rVV10", "program": "dft", "energy_above_hull_meV_per_atom": 0, "magnetic_order": "none"}, "notes_on_the_results": {"notes": ["Without the coupling, the valence edge at Γ has three levels within 116 meV. With it, the second pair of levels there lies 78 meV lower than the first, and the third 212 meV lower. The closest fit to one threefold level has a split-off energy of 141 meV. That doesn't count as a value, since without the coupling another level lies only 226 meV beyond them, and may be among those pairs.", "Without the coupling, the conduction edge isn't a threefold level that lies clear of the other bands, so it gets no split-off energy."]}, "run_times": {"this_property": ["r²SCAN single point, 2 runs (22 atoms): 20 s (3×3×3 k-mesh) and 29 s (80 k-points) on 4 vCPUs (AMD EPYC).", "r²SCAN single point with band energies, 2 runs (22 atoms, 3×3×3 k-mesh): 10 s (bands at 20 k-points) and 16 s (bands at 27 k-points) on 16 vCPUs (AMD EPYC).", "r²SCAN single point with band energies (22 atoms, 3×3×3 k-mesh, bands at 11 k-points): 16 s on 4 vCPUs (AMD EPYC).", "r²SCAN+SOC single point with band energies (22 atoms, 3×3×3 k-mesh, with a search for the band edges over many further k-points): 29 s on 16 vCPUs (AMD EPYC).", "Together these used 19 vCPU-minutes."]}}